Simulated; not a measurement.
{"formula": "TiS2", "space_group": "P-3m1", "property": "relaxed structure and ground state", "method": {"name": "SCAN", "program": "VASP 6.6.1", "in_general": "The crystal is relaxed with density functional theory in VASP, a plane-wave PAW code, using SCAN, a meta-GGA functional, with spin. DFT starts from a learned potential's guess (PET-MAD or PET-OMat) where that lies near the starting structure, and from the starting structure too where the guess goes far. A few collinear magnetic orders are tried wherever a moment survives, and the relaxation keeps the starting symmetry unless such an order lowers it. All this is at 0 K, for perfectly ordered crystals, without zero-point energy, spin–orbit coupling, a Hubbard U or long-range dispersion forces. VASP gives the energies, forces and stresses, and our own optimiser moves the atoms and the cell, with the stress corrected for the finite cutoff."}, "structure": {"cell": {"a": 3.419, "c": 5.836}, "sites": [["Ti", "1a", 0, 0, 0], ["S", "2d", "1/3", "2/3", 0.2397]], "relaxed_in": "SCAN", "starting_structure": "a measured one from the Crystallography Open Database", "before_relaxation": {"space_group": "P-3m1", "cell": {"a": 3.412, "c": 5.695}, "sites": [["Ti", "1a", 0, 0, 0], ["S", "2d", "1/3", "2/3", 0.25]]}}, "values": {"volume_Å3_per_atom": 19.7, "density_g_per_cm3": 3.15, "formation_energy_eV_per_atom": -1.506, "band_gap_eV": 0.21, "least_direct_gap_eV": 0.65, "magnetic_order": "none"}, "measured": ["Measured at an unlisted temperature: a = 3.412 Å and c = 5.695 Å (Ehrlich, Zeitschrift für anorganische und allgemeine Chemie 260, 1, 1949; COD 1537865). The relaxed volume is 2.9% larger. In the measured cell, the relaxed fractional coordinates put every atom within 0.06 Å of its measured place."], "notes_on_the_results": {"notes": ["Relaxed TiS₂: space group P-3m1, 3 atoms in the primitive cell, 19.70 Å³ per atom, 3.15 g/cm³", "Neighbours: Ti has 6 S at 2.42 Å [TiS₆ octahedron]. S has 3 Ti at 2.42 Å. The shortest Ti–Ti distance is 3.42 Å.", "The strongest bonds, judged by their lengths, form layers, and the shortest contact between those is S–S at 3.62 Å.", "Formation energy: −1.506 eV per atom, from ω-Ti (space group P6/mmm, ferrimagnetic in SCAN, unlike the real metal; SCAN puts this form 27 meV per atom lower than hcp Ti) and orthorhombic S₈ (space group Fddd).", "Magnetism: no moments. No lower state came from starting with parallel or opposed spins.", "Band gap (SCAN): 0.21 eV, indirect, from Γ to L. The least direct gap is 0.65 eV, at Γ."]}, "run_times": {"this_calculation": ["VASP, SCAN single point, 5 runs: from 27 s (3 atoms, 192 k-points, light settings) to 2.0 min (6 atoms, 96 k-points, spin-polarised, light settings) on 4 vCPUs (AMD EPYC), summing to 4.2 min.", "The learned potential PET-OMat, finite-difference Hessian to precondition DFT's relaxation, 2 runs (3 atoms): 6 to 11 s each on 4 vCPUs (AMD EPYC).", "VASP, SCAN relaxation, 2 runs (3 atoms): 2.9 min (375 k-points, 6 steps) and 3.9 min (196 k-points, 10 steps) on 4 vCPUs (AMD EPYC).", "VASP, SCAN single point with band energies (3 atoms, 375 k-points, bands at 272 k-points): 2.0 min on 4 vCPUs (AMD EPYC).", "Together these used 53 vCPU-minutes."]}}